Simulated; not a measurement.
{"formula": "Y2InN", "space_group": "Cmcm", "property": "plasma frequency and Fermi velocity", "method": {"name": "r²SCAN", "program": "The DFT code and BoltzTraP2 26.3.1", "known_error": "In our tests on 28 metals, its plasma frequencies missed the measured ones by 13% in the median and were mostly too high, most of all in the magnets Fe and FeSn, at 1.7 and 2.6 times the measured."}, "notes": ["BoltzTraP2 interpolated the bands from 239 irreducible k-points. The sums over the Fermi surface are at 300 K, without spin–orbit coupling. The plasma frequency is Drude's, unscreened. All electrons are taken to have one mean free path λ, which isn't calculated. Correlations that make electrons heavier are left out.", "These are the figures of the magnetic order that is given, and can change much with that order.", "The remaining notes are on the crystal's structure and ground state.", "r²SCAN can give a metal moments that are too large, or that the real one lacks, and can choose the wrong order."], "caution": "The crystal's structure or ground state is in some doubt; see the notes after the results.", "values": {"plasma_frequency_eV": 3.39, "rms_fermi_velocity_1e5_m_per_s": 5.41, "resistivity_times_mean_free_path_1e-16_ohm_m2": 24.5, "lowest_plasma_frequency_eV": 2.37, "highest_plasma_frequency_eV": 4.79, "resistivity_times_mean_free_path_along_best_axis_1e-16_ohm_m2": 13.6, "resistivity_times_mean_free_path_along_worst_axis_1e-16_ohm_m2": 45.3, "spin_polarisation_of_current_percent": 15}, "structure": {"cell": {"a": 3.535, "b": 19.253, "c": 4.822}, "sites": [["Y", "4c", 0, 0.114, 0.25], ["Y", "4c", 0, 0.288, 0.25], ["In", "4c", 0, 0.4573, 0.25], ["N", "4c", 0, 0.7007, 0.25]], "relaxed_in": "r²SCAN", "starting_structure": "a calculated one from the Alexandria database"}, "ground_state": {"method": "r²SCAN", "program": "dft", "energy_above_hull_meV_per_atom": 76, "magnetic_order": "ferromagnetic", "kind_of_order_is_decided_in_this_method": false}, "notes_on_the_results": {"notes": ["The plasma frequency is 4.79 eV along a, 2.46 along c and 2.37 along b, with a root mean square of 3.39.", "The resistivity times λ is 13.6 × 10⁻¹⁶ Ω m² along a, 37.6 along c and 45.3 along b, with a harmonic mean of 24.5.", "The mean plasma frequency is 2.57 eV for the majority spin and 2.22 eV for the minority spin, which add in squares. In these sums the two spins have 0.15 and 0.16 states per eV and atom, with root-mean-square velocities of 5.91 and 4.90 × 10⁵ m/s. With one relaxation time, the current's spin polarisation is 15%, in favour of the majority spin.", "The remaining notes are on the crystal's structure and ground state.", "The magnetic order is undecided, since a rougher run with opposed spins, which are slight within the atomic spheres, ended near or below parallel spins and wasn't followed up."]}, "run_times": {"this_property": ["r²SCAN single point with band energies, 3 runs (8 atoms, 560 k-points, spin-polarised): from 17 s (bands at 239 k-points) to 27 s (bands at 320 k-points) on 16 vCPUs (AMD EPYC), summing to 63 s.", "BoltzTraP2, band interpolation and Boltzmann transport, 2 runs (8 atoms, 9 bands): 7 s (239 irreducible k-points) and 8 s (96 irreducible k-points) on 4 vCPUs (AMD EPYC).", "Together these used 18 vCPU-minutes."]}}